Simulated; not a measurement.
{"title": "Infrared bands before and after a step. SnH₄(g) → SnH₃* + H*, at the two atoms of one dimer (bare Si and bare Si) on Si(001)-2×1", "sort": "dissociative adsorption", "process": "epitaxy on Si from the vapour, or its doping, pretreatment or contamination", "equation": "SnH₄(g) → SnH₃* + H*", "surface": "Si(001)-2×1: rows of dimers, eight to a cell. It is clean. The site is the two atoms of one dimer (Si and Si), which are bare. In the equation, * marks a group on the surface.", "molecules": ["stannane"], "series": [{"series": "dissociative adsorption, as the reaction changes (crystal: Si; face: (001)-2×1; cover of the other sites: none; at the two atoms of one dimer (bare Si and bare Si))", "what_changes": "the reaction", "here": "SnH₄(g) → SnH₃* + H*"}, {"series": "dissociative adsorption, as the crystal changes (reaction: SnH₄(g) → SnH₃* + H*; face: (001)-2×1; cover of the other sites: none; site: the two atoms of one dimer)", "what_changes": "the crystal", "here": "Si, at the two atoms of one dimer (bare Si and bare Si)"}, {"series": "dissociative adsorption, as the face changes (reaction: SnH₄(g) → SnH₃* + H*; crystal: Si; cover of the other sites: none)", "what_changes": "the face", "here": "(001)-2×1, at the two atoms of one dimer (bare Si and bare Si)"}, {"series": "dissociative adsorption, as the cover of the other sites changes (reaction: SnH₄(g) → SnH₃* + H*; crystal: Si; face: (001)-2×1; at the two atoms of one dimer (bare Si and bare Si))", "what_changes": "the cover of the other sites", "here": "none"}, {"series": "dissociative adsorption, as the site changes (reaction: SnH₄(g) → SnH₃* + H*; crystal: Si; face: (001)-2×1; cover of the other sites: none)", "what_changes": "the site", "here": "at the two atoms of one dimer (bare Si and bare Si)"}, {"series": "dissociative adsorption, as the site's atoms change (reaction: SnH₄(g) → SnH₃* + H*; crystal: Si; face: (001)-2×1; cover of the other sites: none; site: the two atoms of one dimer)", "what_changes": "the site's atoms", "here": "at the two atoms of one dimer (bare Si and bare Si)"}], "method": {"structures": "The slab has 7 atomic layers, and was built at the bulk's r²SCAN+rVV10 lattice constants. Its lowest two layers are held, as is the underside's ending of H. The top's reconstruction and cover were chosen, and weren't tested against others. A learned potential (or in a few steps a rule) proposed the step's product, and r²SCAN+rVV10 in our DFT code relaxed it and the surface before the step. Lower forms may exist. The periodic cell is 15.37 by 15.37 Å at 90°, with about 10 Å of vacuum along z. For this record each method relaxed all but the 64 held atoms again, in that same cell, by our quasi-Newton optimiser on VASP's forces, to 0.015 eV/Å unless a doubt says otherwise.", "dft": "Plane-wave PAW DFT in VASP 6.6.1, with a cutoff of 520 eV, the single k-point (0.25, 0.25), Gaussian smearing of 0.02 eV, a dipole correction, and no spin unless a note says so. A value is r²SCAN+rVV10's unless it names another method.", "vibrations": "Each method's force constants are from central differences of its forces, at ±0.03 Å, or ±0.015 Å for an H on C, N, O, F or another H. Only the atoms whose positions are listed move: the added and the reacting groups, some other groups whose bond to H the step stretches, shortens or turns, and some of the atoms that hold them. The others are held in place, and atoms that a translation of the slab relates share their constants.", "bands": "A band gathers nearby modes with one assignment, and gives their summed intensity and their mean wavenumber, weighted by the intensities of r²SCAN+rVV10's modes. Another method's modes, and those with every moving H replaced by D, are matched by overlap, and left out where that is poor. Modes under 300 cm⁻¹ aren't given, nor the slab's own, nor most that are dark because like groups move out of phase. A band's coupling is the kinetic energy that the held neighbours would have as free masses, as a share of its own. It's stated from 4%, where the band is less sure, and the band is left out from 8%, or from 30% for a ligand's own motion. Some that are given still lie among the slab's own phonons, and would mix with them.", "assignments": "Our code makes the assignments, by each bond's share of the potential energy and the bends' kinetic energies. Shares are rough for bends, and for bonds in a ring or a bridge, so a name with a share under half is unsure too. “On” lists a group's bonded neighbours, and a dash says nothing of a bond's order. Symmetric and antisymmetric compare a bridge's bonds to like atoms, and otherwise the like bonds of the atom that is named first. A force constant is the Cartesian one between the bond's two atoms, along the bond, and not a valence one.", "intensities": "An intensity is the usual double-harmonic one, per mole of cells, for only the named directions of the field. The normal one is from the slope of the whole cell's dipole, so it includes the slab's screening, and is that for a field in the vacuum. That slope is found from the forces in fields of ±0.1 V/Å. The in-plane one sums both directions, from PBEsol's Born charges by perturbation theory, with no dipole correction. These are rough on so few k-points, and what their sum misses zero by is taken off the slab's own heavy atoms. ", "anharmonicity": "“With anharmonicity” is an estimate for stretches of H, which takes each bond as a Morse oscillator whose exponent is from DFT's forces at ±0.06 Å, with one exponent for all of a carbon's H. It's rough for hydrogen-bonded groups."}, "known_errors": ["Against 31 measured bands of groups on semiconductors, r²SCAN+rVV10's wavenumbers (with anharmonicity for stretches of H, and otherwise harmonic) are a median 0.6% off, or 12 cm⁻¹, with 12 too high. 30 are within 6%, and the worst is 7% off. Of 23 differences of 20 cm⁻¹ or more between like bands, 23 have the right sign, and their median error is 30%. That passed our marks, which were a median of 2.5%, nine in ten within 6%, four signs in five, and differences to 50%.", "Intensities weren't checked on surfaces. In 21 measured bands of 8 small gases, r²SCAN+rVV10's are a median 18% off, and lie between 0.7 and 1.6 times the measured ones, which are themselves unsure by 10 to 20%.", "On 10 structures, letting one more shell of atoms move moved the bands above 1200 cm⁻¹ by a median of under 0.1% (at most 0.9%), and moved or split the lower ones by a median 0.7% (at most 7.4%). The former's intensities of over 10 km/mol changed by a median of under 1% (at most 87%).", "On 10 structures, a cutoff of 800 eV with finer grids (or on a metal a finer k-mesh and semicore shells) moved the bands above 1200 cm⁻¹ by a median 0.4% (at most 0.9%), and moved or split the lower ones by a median 0.2% (at most 2.1%). The former's intensities of over 10 km/mol changed by a median 3% (at most 25%).", "Wavenumbers are unscaled, and are for this one structure at rest, with its periodic images moving in phase. Overtones, Fermi resonances, line widths, temperature, other conformers and sites, and coupling to groups that are held are all left out."], "after_the_step": {"moving_atoms": "SnSi₂H₄", "modes_given": "10 of 21", "bands": [{"assignment": "Si–H stretch of SiH on three Si", "at": "Si12", "modes": 1, "harmonic_per_cm": {"r²SCAN+rVV10": 2160, "rev-vdW-DF2": 2078, "PBEsol": 2089}, "with_anharmonicity_per_cm": 2079, "harmonic_with_D_per_cm": 1553, "normal_intensity_km_per_mol": {"r²SCAN+rVV10": 10, "rev-vdW-DF2": 10, "PBEsol": 8.3}, "in_plane_intensity_km_per_mol": {"PBEsol": 11}, "bond_Å": {"r²SCAN+rVV10": 1.492, "rev-vdW-DF2": 1.506, "PBEsol": 1.508}, "force_constant_eV_per_Å2": 16.2}, {"assignment": "antisymmetric Sn–H stretch of SnH₃ on Si", "at": "Sn145", "modes": 1, "harmonic_per_cm": {"r²SCAN+rVV10": 1921, "rev-vdW-DF2": 1847, "PBEsol": 1879}, "with_anharmonicity_per_cm": 1857, "harmonic_with_D_per_cm": 1366, "normal_intensity_km_per_mol": {"r²SCAN+rVV10": 8.4, "rev-vdW-DF2": 5.3, "PBEsol": 3.6}, "in_plane_intensity_km_per_mol": {"PBEsol": 240}, "bond_Å": {"r²SCAN+rVV10": 1.709, "rev-vdW-DF2": 1.723, "PBEsol": 1.714}, "force_constant_eV_per_Å2": 12.7}, {"assignment": "Sn–H stretch of SnH₃ on Si", "at": "Sn145", "modes": 1, "harmonic_per_cm": {"r²SCAN+rVV10": 1910, "rev-vdW-DF2": 1832, "PBEsol": 1866}, "with_anharmonicity_per_cm": 1846, "harmonic_with_D_per_cm": 1355, "normal_intensity_km_per_mol": {"r²SCAN+rVV10": 61, "rev-vdW-DF2": 64, "PBEsol": 55}, "in_plane_intensity_km_per_mol": {"PBEsol": 22}, "bond_Å": {"r²SCAN+rVV10": 1.71, "rev-vdW-DF2": 1.724, "PBEsol": 1.714}, "force_constant_eV_per_Å2": 12.7}, {"assignment": "Sn–H stretch of SnH₃ on Si", "at": "Sn145", "modes": 1, "harmonic_per_cm": {"r²SCAN+rVV10": 1858, "rev-vdW-DF2": 1776, "PBEsol": 1818}, "with_anharmonicity_per_cm": 1789, "harmonic_with_D_per_cm": 1319, "normal_intensity_km_per_mol": {"r²SCAN+rVV10": 0.2, "rev-vdW-DF2": 0.0, "PBEsol": 0.2}, "in_plane_intensity_km_per_mol": {"PBEsol": 420}, "bond_Å": {"r²SCAN+rVV10": 1.721, "rev-vdW-DF2": 1.736, "PBEsol": 1.724}, "force_constant_eV_per_Å2": 11.9}, {"assignment": "antisymmetric deformation of SnH₃ on Si", "at": "Sn145", "modes": 2, "harmonic_per_cm": {"r²SCAN+rVV10": 707, "rev-vdW-DF2": 681, "PBEsol": 682}, "harmonic_with_D_per_cm": 502, "normal_intensity_km_per_mol": {"r²SCAN+rVV10": 8.0, "rev-vdW-DF2": 8.3, "PBEsol": 7.7}, "in_plane_intensity_km_per_mol": {"PBEsol": 120}}, {"assignment": "umbrella of SnH₃ on Si", "at": "Sn145", "modes": 1, "harmonic_per_cm": {"r²SCAN+rVV10": 645, "rev-vdW-DF2": 619, "PBEsol": 616}, "harmonic_with_D_per_cm": 458, "normal_intensity_km_per_mol": {"r²SCAN+rVV10": 110, "rev-vdW-DF2": 100, "PBEsol": 96}, "in_plane_intensity_km_per_mol": {"PBEsol": 240}}, {"assignment": "bend of SiH on three Si", "at": "Si12", "modes": 2, "harmonic_per_cm": {"r²SCAN+rVV10": 617, "rev-vdW-DF2": 591, "PBEsol": 581}, "harmonic_with_D_per_cm": 463, "normal_intensity_km_per_mol": {"r²SCAN+rVV10": 3.1, "rev-vdW-DF2": 2.0, "PBEsol": 1.7}, "in_plane_intensity_km_per_mol": {"PBEsol": 530}}, {"assignment": "Si–Sn stretch of SnH₃ on Si", "at": "Sn145", "share_percent": 35, "mixed_with": "motion of the slab's own bonds (49%)", "coupling_percent": 7, "modes": 1, "harmonic_per_cm": {"r²SCAN+rVV10": 381, "rev-vdW-DF2": 367, "PBEsol": 370}, "harmonic_with_D_per_cm": 365, "normal_intensity_km_per_mol": {"r²SCAN+rVV10": 0.6, "rev-vdW-DF2": 0.3, "PBEsol": 0.4}, "in_plane_intensity_km_per_mol": {"PBEsol": 7.1}, "bond_Å": {"r²SCAN+rVV10": 2.569, "rev-vdW-DF2": 2.587, "PBEsol": 2.569}, "force_constant_eV_per_Å2": 7.3}], "strongest_left_out_for_their_coupling": ["rock of SnH₃ on Si"], "agreement": "rev-vdW-DF2's wavenumbers lie a mean 4.0% below r²SCAN+rVV10's, and it agrees on the order of 5 of 5 pairs of bands 20 to 200 cm⁻¹ apart. PBEsol's wavenumbers lie a mean 3.3% below r²SCAN+rVV10's, and it agrees on the order of 5 of 5 pairs of bands 20 to 200 cm⁻¹ apart.", "positions_Å": "Si11 8.45 7.69 13.74; Si12 10.86 7.69 13.73; Sn145 7.13 7.62 15.95; H146 11.36 7.69 15.14; H147 7.50 8.92 16.98; H148 5.47 7.72 15.50; H149 7.38 6.13 16.76"}, "difference_spectrum": {"about": "r²SCAN+rVV10's harmonic spectrum of the moving groups alone, after the step less before, for a field along the normal, with Gaussian lines 20 cm⁻¹ wide at half height. These are its largest peaks above 950 cm⁻¹ that come from the bands given, each as the km/mol of one line of the same height. A band that only shifts makes a loss beside a gain, though one of the two can be too low or too weak to be listed. Gases aren't included. Nor are any groups that were held, whose intensities can change by as much or more, as an adsorbate screens or turns them.", "peaks": [{"per_cm": 2160, "gain": 10, "mostly": "Si–H stretch of SiH on three Si"}, {"per_cm": 1911, "gain": 65, "mostly": "Sn–H stretch of SnH₃ on Si"}]}, "notes": ["No bands were calculated before the step, where the reacting site has only bare atoms."], "run_times": ["r²SCAN+rVV10 relaxation in VASP, after a rough warm-up in PBEsol (149 atoms): 991 s on 32 vCPUs (AMD EPYC).", "r²SCAN+rVV10 force constants and dipole derivatives by finite differences in VASP, after a rough warm-up in PBEsol, 2 runs (149 atoms): 7,495 to 8,486 s each on 32 vCPUs (AMD EPYC).", "r²SCAN+rVV10 forces in two fields along the normal in VASP, after a rough warm-up in PBEsol (149 atoms): 846 s on 32 vCPUs (AMD EPYC).", "rev-vdW-DF2 relaxation in VASP, after a rough warm-up in PBEsol (149 atoms): 1,355 s on 16 vCPUs (AMD EPYC).", "rev-vdW-DF2 force constants and dipole derivatives by finite differences in VASP, after a rough warm-up in PBEsol (149 atoms): 8,393 s on 16 vCPUs (AMD EPYC).", "rev-vdW-DF2 forces in two fields along the normal in VASP, after a rough warm-up in PBEsol (149 atoms): 1,248 s on 16 vCPUs (AMD EPYC).", "PBEsol relaxation in VASP, after a rough warm-up in PBEsol (149 atoms): 880 s on 16 vCPUs (AMD EPYC).", "PBEsol force constants and dipole derivatives by finite differences in VASP, after a rough warm-up in PBEsol (149 atoms): 7,710 s on 16 vCPUs (AMD EPYC).", "PBEsol Born charges by perturbation theory in VASP, after a rough warm-up in PBEsol (149 atoms): 3,405 s on 16 vCPUs (AMD EPYC).", "PBEsol forces in two fields along the normal in VASP, after a rough warm-up in PBEsol (149 atoms): 830 s on 16 vCPUs (AMD EPYC)."]}